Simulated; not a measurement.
{"formula": "Pb4Zr3TiO12", "space_group": "Cm", "property": "point defect", "of": {"defect": "O vacancy", "site": ["O", "2a", 0.2031, 0, 0.1003]}, "method": {"name": "r²SCAN supercell at one k-point, searched from several starting structures in PBEsol, corrected for its size, and set against HSE06's band edges", "program": "VASP 6.6.1, with our DFT code for the band edges and the permittivity, and pydefect 0.10.1 for the correction", "known_error": "Seven anion vacancies' levels were 0.6 eV from measured ones on average; formation energies were 0.5 eV off for Schottky and Frenkel pairs, nearly all in halides, and a like calculation of neutral oxygen vacancies was 0.8 eV off."}, "notes": ["In such a compound of Pb and Ti, HSE06's gap may be too wide as well as too narrow, and the levels' depths err with it. The edges' error also passes into the formation energies of charged states, and of those with a shallow or localised carrier.", "The remaining notes are on the crystal's structure and ground state.", "In a wide-gap oxide of Ti, V, Nb, Ta, Mo or W, the gap in r²SCAN is typically 0 to 15% below the measured edge of absorption, by our tests.", "With spin–orbit coupling a gap in r²SCAN is usually too narrow, so it needn't be nearer the real one than the gap without."], "caution": "Some of these results are doubtful; see the notes after them.", "structure": {"cell": {"a": 11.717, "b": 11.62, "c": 4.187, "beta": 91.04}, "sites": [["Pb", "2a", 0, 0, 0], ["Pb", "2a", 0.4882, 0, 0.0007], ["Pb", "4b", 0.2388, 0.2431, 0.9941], ["Zr", "2a", 0.7169, 0, 0.5518], ["Zr", "4b", 0.4684, 0.2524, 0.5506], ["Ti", "2a", 0.2217, 0, 0.5313], ["O", "2a", 0.2031, 0, 0.1003], ["O", "2a", 0.697, 0, 0.0725], ["O", "4b", 0.0772, 0.3811, 0.5991], ["O", "4b", 0.085, 0.1171, 0.6028], ["O", "4b", 0.324, 0.1224, 0.5955], ["O", "4b", 0.3277, 0.3656, 0.5997], ["O", "4b", 0.4475, 0.2468, 0.0699]], "relaxed_in": "r²SCAN", "starting_structure": "a calculated one from the Open Quantum Materials Database"}, "values": {"host_band_gap_eV": 3.98, "stable_charges": [2, 0], "further_charges_may_be_stable": true, "transition_levels": [{"charges": "+2/0", "above_valence_band_eV": 2.8, "below_conduction_band_eV": 1.18}], "formation_energy_with_fermi_level_at_valence_band_top_eV": {"+2": -3.3, "+1": -0.4, "0": 2.3}, "formation_energy_with_fermi_level_in_mid_gap_eV": 0.68, "growth_for_these_energies": {"favours_the_defect": "most", "chemical_potentials_from_elements_at_0_K_eV": {"O": -2.5}, "in_equilibrium_with": ["the phases into which the crystal would decompose, in its place", "elemental Pb", "solid ZrO₂ from the Materials Project", "solid PbTiO₃ from the Materials Project"]}, "opposite_growth": {"chemical_potentials_from_elements_at_0_K_eV": {"O": -1.1}, "in_equilibrium_with": ["the phases into which the crystal would decompose, in its place", "O₂ gas at 1000 K and 1 bar"], "adds_to_formation_energy_eV": 1.4}, "capture_of_a_carrier": {"charge_before": 0, "captures": "hole", "zero_phonon_line_eV": 2.7, "relaxation_energy_eV": 0.69, "mean_phonon_energy_meV": 47, "huang_rhys_factor": 14.7, "classical_barrier_to_nonradiative_capture_eV": 1.45, "emission_peak_if_radiative_eV": 2.01, "emission_width_at_300_K_eV": 0.5}}, "ground_state": {"method": "r²SCAN", "program": "our DFT code", "energy_above_hull_meV_per_atom": 34, "magnetic_order": "none"}, "notes_on_the_results": {"notes": ["The perfect crystal gains by a distortion that a defect or a carrier set off in another calculation, so it is probably unstable at 0 K, and these numbers are for the undistorted form.", "Charges from +2 to 0 were calculated, in a supercell of 80 atoms whose images lie 11.6 Å apart. There, at one mean-value k-point, away from Γ, VASP relaxed seven defect structures with PBEsol, and then, with r²SCAN, the best at each charge that the defect held. A relaxation stops, often at its first step in the second functional, once it is predicted to gain under 4 meV more in the first or 8 meV in the second, and that gain is counted. One that runs out of steps may have up to 50 meV left. The size correction (after Kumagai and Oba) uses a static permittivity of 22 to 71 by axis. Of three sites it is on the one that is lowest at a charge of +2, by 0.12 and 0.47 eV in PBEsol. Its other charges were started only there, and on another site its levels may differ. Of the seven sites that O has, only three were calculated.", "Aligned by the mean electrostatic potential, HSE06's valence-band top lies 0.44 eV below r²SCAN's, and its conduction-band bottom 0.19 eV above r²SCAN's, whose gap is 3.35 eV with the supercell's settings. These values leave out spin–orbit coupling, which narrows the ground state's gap by 0.25 eV. Unless it is said below, a deep level stays put while those edges move, so its depth changes by that edge's shift.", "The level (+2/0) takes more than one electron at once (negative U), and there the charge +1 lies 0.10 eV higher.", "At a charge of +2, its nearest Ti (at first 1.81 Å away) moves about 0.55 Å outwards. At a charge of 0, its nearest Ti (at first 1.81 Å away) moves about 0.35 Å outwards.", "These energies put the crystal 34 meV per atom above its competing phases of other formulas, so it is taken as level with them, which narrows the chemical potentials' range or fixes them.", "At a charge of 0 the defect can capture a hole from the valence-band top, which frees 2.70 eV. The atoms then move, by 4.4 amu^½ Å in mass-weighted distance, and give 0.69 eV to phonons, so the emission peaks at 2.01 eV. Of that relaxation, 0.29 eV is the correction for the cell's size, mostly for the ions' polarisation beyond it. The motion and its forces are only those within the cell. By the forces that set off that motion, the phonons' mean energy is 47 meV, and so the Huang–Rhys factor is 15. That makes the band 0.43 eV wide at half its height in the cold, and 0.50 eV at 300 K. The two states' parabolas cross 1.5 eV up, which is the classical barrier to capture without light. Any error in HSE06's gap passes into these energies. This capture is at the level (+1/0), 2.70 eV above the valence-band top and 1.28 eV below the conduction-band bottom. That isn't among the levels above, since the state at a charge of +1 misses being stable by 0.10 eV where it comes nearest. In that state, with one unpaired electron and 57% of the atoms' spin on one Ti and one Pb, its nearest Ti (at first 1.81 Å away) moves about 0.45 Å outwards. Stiff modes rule the phonons' mean energy, so the Huang–Rhys factor is a lower bound. In our tests in GaN, this method's emission peaks were 0.15 to 0.9 eV too low.", "No run was made at a negative charge, since the search stops where PBEsol shows no level of the defect's own for more electrons, so such a state isn't ruled out.", "O₂ is taken as no richer than at 1000 K and 1 bar, and all else is at 0 K. With the Fermi level less than 1.65 eV above the valence-band top its energy is below zero, so it would form until it had pushed the Fermi level back.", "Another form of this crystal is 3 meV per atom lower, so this one may be unstable to a distortion that this supercell can't hold."]}, "run_times": {"this_property": ["Our DFT code, r²SCAN single point (20 atoms, 40 k-points): 18 s on 4 vCPUs (AMD EPYC).", "Our DFT code, HSE06 single point with band energies (20 atoms, 24 k-points, bands at 2 k-points): 1.7 min on 16 vCPUs (AMD EPYC).", "Our DFT code, r²SCAN single point with band energies (20 atoms, 64 k-points, bands at 4 k-points): 29 s on 4 vCPUs (AMD EPYC).", "Our DFT code, r²SCAN DFPT Γ-point phonons, permittivity and Born charges with their ground state (20 atoms, 40 k-points, further k-points of its own for the field's response): 85 s on 16 vCPUs (AMD EPYC).", "pydefect, finite-size charge corrections, 10 runs: 2 to 3 s each on 4 vCPUs (AMD EPYC), summing to 24 s.", "Its runs, timed or not, include those on the perfect crystal, and any on an element, but not those behind its hull of competing phases."]}}